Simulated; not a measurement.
{"formula": "Bi2ZnCoO6", "space_group": "R3", "property": "relaxed structure and formation energy", "method": {"name": "r²SCAN+U (U = 2.3 eV on Co)", "program": "dft", "known_error": "On oxides and halides with a U in our tests, it missed measured formation enthalpies by 0.03 eV per atom and volumes by 1% on average. Its competing phases and elements may have used any of our builds. Put on one zero, their energies agreed within 0.13 meV per atom in nine of ten, but about one magnetic run in fifty ended in another state."}, "notes": ["A learned potential took the relaxation's first steps, and DFT finished it. No distortion of lower symmetry was looked for, except any that an order of spins or orbitals brings, so the crystal may be unstable against one.", "The values with spin–orbit coupling rest on a further run, with no atom moved and the spins started along c. All the others leave it out. In our tests on four compounds of Pb, formation energies lay 0.12 eV per atom below measured enthalpies on average without the coupling, and 0.03 below with it.", "The hull is built from a list of measured and predicted phases of these elements, in the same method. Most of those were relaxed by a learned potential and then loosely by DFT, which in a few left the potential's cell as it was.", "The energies of the metals with a U, and of O₂, F₂ and Cl₂, each have a shift that is fitted to measured formation enthalpies.", "A label such as Bi1 counts that element's sites, in the structure's order.", "The formation energy is relative to rhombohedral Bi, hcp Zn, Co's fitted energy and O₂'s fitted energy.", "Our list of phases has no other structure of this formula, so none was compared.", "Its gap is called direct or indirect in the zone of the magnetic cell, which is twice as large as the crystal's primitive cell and folds its bands.", "r²SCAN+U can choose the wrong magnetic order, or give one to a crystal that really has none."], "caution": "Some of these results are doubtful; see the notes after them.", "structure": {"cell": {"a": 5.473, "c": 13.743}, "sites": [["Bi", "3a", 0, 0, 0], ["Bi", "3a", 0, 0, 0.4871], ["Zn", "3a", 0, 0, 0.222], ["Co", "3a", 0, 0, 0.707], ["O", "9b", -0.0025, 0.4235, 0.4464], ["O", "9b", 0.091, 0.7245, 0.2866]], "relaxed_in": "r²SCAN+U (U = 2.3 eV on Co)", "before_relaxation": {"source": "a calculated one from the Alexandria database", "space_group": "R3", "cell": {"a": 5.541, "c": 13.835}, "sites": [["Bi", "3a", 0, 0, 0], ["Bi", "3a", 0, 0, 0.4911], ["Zn", "3a", 0, 0, 0.2252], ["Co", "3a", 0, 0, 0.7098], ["O", "9b", 0.0008, 0.4211, 0.449], ["O", "9b", 0.0953, 0.7267, 0.2891]]}}, "values": {"formation_energy_eV_per_atom": -1.27, "energy_above_hull_meV_per_atom": 114, "band_gap_eV": 0.25, "gap_is_direct": false, "least_direct_gap_eV": 0.48, "density_g_per_cm3": 8.92, "volume_Å3_per_atom": 11.88, "magnetic_order": "antiferromagnetic", "kind_of_order_is_decided_in_this_method": true, "net_moment_μB_per_formula_unit": 0.0, "formation_energy_with_spin_orbit_eV_per_atom": -1.176, "band_gap_with_spin_orbit_eV": 0.23, "dimensions_of_bonding": 3, "is_polar": true, "nearest_neighbours_Å": {"Co–O": 1.92, "Zn–O": 2.02, "Bi–O": 2.25}, "neighbours": {"Bi1": "6 O (3 at 2.25 and 3 at 2.33 Å)", "Bi2": "6 O (3 at 2.37 and 3 at 2.39 Å)", "Zn": "6 O (3 at 2.02 and 3 at 2.21 Å) [ZnO₆ octahedron, angles 79 to 102°]", "Co": "6 O (3 at 1.92 and 3 at 1.93 Å) [CoO₆ octahedron, angles 86 to 95°]", "O1": "1 Co at 1.92 Å, 1 Zn at 2.21 Å and 2 Bi at 2.25 and 2.39 Å", "O2": "1 Co at 1.93 Å, 1 Zn at 2.02 Å (Co–O–Zn 148°) and 2 Bi at 2.33 and 2.37 Å"}, "shortest_distances_of_other_pairs_Å": {"Bi–Co": 3.02, "Bi–Zn": 3.05, "Zn–Co": 3.79, "Bi–Bi": 3.8}, "lowest_mixture_of_other_formulas": [{"formula": "Bi4O7", "space_group": "P-1", "share_of_atoms": 0.55, "formation_energy_eV_per_atom": -1.291, "structure_is_from": "the Materials Project"}, {"formula": "ZnCo2O4", "space_group": "Fd-3m", "share_of_atoms": 0.35, "formation_energy_eV_per_atom": -1.439, "structure_is_from": "the Materials Project"}, {"formula": "ZnO", "space_group": "P6_3mc", "share_of_atoms": 0.1, "formation_energy_eV_per_atom": -1.71, "structure_is_from": "the Materials Project"}], "energy_above_that_mixture_meV_per_atom": 114}, "notes_on_the_results": {"notes": ["Through its 6 O, Bi1 shares a face with 1 Zn, edges with 3 Co, and corners with 6 Bi (Bi–O–Bi 110 to 117°) and 3 Zn. Through its 6 O, Bi2 shares a face with 1 Co, edges with 3 Zn, and corners with 6 Bi (Bi–O–Bi 110 to 117°) and 3 Co. Through its 6 O, Zn shares a face with 1 Bi, edges with 3 Bi, and corners with 3 Bi and 6 Co. Through its 6 O, Co shares a face with 1 Bi, edges with 3 Bi, and corners with 3 Bi and 6 Zn.", "Occupations of the d shells' natural orbitals, out of 1 for each spin, with U = 2.3 eV on Co: Co, majority 0.99 × 3, 0.34 × 2 and minority 0.97, 0.96 × 2, 0.34 × 2.", "Spin–orbit coupling changes the gap by at most a third, and on average narrows the direct gaps by under a third of the least one, so the bands are taken not to be inverted by it.", "Where a spin is spread over several atoms, as here, the gap in r²SCAN+U was mostly from a tenth to nearly all of HSE06's in our tests."]}, "run_times": {"relaxation_and_ground_state": ["The learned potential PET-OMat, first guess at the structure, which DFT may not use (10 atoms): 8 s on 4 vCPUs (AMD EPYC).", "r²SCAN+U single point, 15 runs (10 atoms): from 9 s (6×6×6 k-mesh, light settings) to 62 s (6×6×6 k-mesh, spin-polarised, light settings) on 4 vCPUs (AMD EPYC), summing to 10 min.", "r²SCAN+U single point, 12 runs (spin-polarised): from 12 s (20 atoms, 108 k-points, light settings) to 48 s (20 atoms, 168 k-points) on 16 vCPUs (AMD EPYC), summing to 5.3 min.", "r²SCAN+U search for the lowest filling of the orbitals, 2 runs (10 atoms, spin-polarised, light settings): 2.5 min (25 k-points) and 4.7 min (3×3×3 k-mesh) on 4 vCPUs (AMD EPYC).", "r²SCAN+U relaxation, 5 runs (spin-polarised): from 41 s (10 atoms, 7×7×7 k-mesh, 11 steps) to 2.3 min (20 atoms, 168 k-points, 12 steps) on 16 vCPUs (AMD EPYC), summing to 7.8 min.", "r²SCAN+U single point with band energies, 4 runs (20 atoms, spin-polarised): from 13 s (50 k-points, bands at 11 k-points) to 45 s (400 k-points, bands at 99 k-points) on 16 vCPUs (AMD EPYC), summing to 2.1 min.", "r²SCAN+U+SOC single point with band energies (20 atoms, 50 k-points, bands at 11 k-points): 2.0 min on 16 vCPUs (AMD EPYC).", "r²SCAN+U+SOC single point with band energies (20 atoms, 50 k-points, with a search for the band edges over many further k-points): 25 s on 16 vCPUs (AMD EPYC).", "Together these used 5.9 vCPU-hours."]}}